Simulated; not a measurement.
{"subject": "Diffusion of one Ag adatom at a B step (with a triangular microfacet) of Os(0001)", "series": ["Adatoms at a B step (with a triangular microfacet) of Os(0001), in which the adatom changes", "Ag adatoms at a B step (with a triangular microfacet) of metals' close-packed faces, in which the substrate's metal changes"], "substrate": "The cell has Os₁₀₈ and one adatom, in 8.19 × 19.40 Å at 90°, and is 24.8 Å high. It was cut from the hcp crystal (a = 2.731 Å in r²SCAN+rVV10, and r²SCAN+rVV10's c/a of 1.578), with close-packed rows along x, and its lowest 54 atoms are held. The slab is the vicinal (1 0 -1 8) face, whose straight steps have no kinks and lie only four or five rows apart. The clean slab was relaxed in each semilocal method, also from one random shake, which found nothing lower by over 0.02 eV. No other reconstruction was tried, whatever the real face does.", "method": {"r²SCAN+rVV10": "Plane-wave PAW in the DFT code, with a cutoff of 570 eV (the middle of a smooth one), 4 × 2 k-points shifted off Γ, Gaussian smearing of 0.15 eV extrapolated to zero, and a dipole correction. Sites and saddles were run without spin, unless a test of each found a lower magnetic state. Each site and saddle is converged to 0.03 eV/Å on DFT's own forces, and each saddle's DFT curvature along its path is negative or nearly zero, unless a doubt says otherwise. Forces had an SCF tolerance of 1e-6 eV an atom, which is looser than the default. Each energy had the default, and the program's search for lower electronic states.", "PBEsol": "Converged in the same way at its own lattice constant (-0.1%), with a cutoff of 420 eV. Its points began at r²SCAN+rVV10's, and it had no search of its own for other sites or paths.", "RPBE": "Converged in the same way at its own lattice constant (+1.2%), with a cutoff of 420 eV. Its points began at r²SCAN+rVV10's, and it had no search of its own for other sites or paths.", "search": "The learned potential PET-MAD-S v1.6.0, corrected to this case's 28 r²SCAN+rVV10 points, proposed the structures. From 19 unlike places it found 8 sites and traced 6 paths between sites, and 3 exchanges with one surface atom, of which DFT followed the lowest if it came within about 0.6 eV of the hops. Every energy here is DFT's, but which sites a saddle joins, and the stability of each point in other directions, rest on that corrected potential. An exchange that DFT didn't follow can still end far below the adatom's lowest site.", "left_out": "The energies have no zero-point or thermal part, and no spin–orbit coupling. The cell is neutral, and the surface has no defects but those named."}, "known_errors": ["Against 5 measured barriers along steps, r²SCAN+rVV10's median error is 35% (0.27 eV), and against 10 measured Ehrlich–Schwoebel barriers it is 0.15 eV (120% of their mean size), with 0.68 eV the worst. PBEsol's are 39% and 136%, and RPBE's 30% and 98%. Always guessing the median measured value would err by 18% and 0.05 eV (44%), so both miss our marks. It was noticed afterwards that one measured descent probably counts from a trap at the step's brink. Counted so, r²SCAN+rVV10's median error falls to 0.10 eV (85%), which still misses. Real steps have kinks, at which descent can be easier. On flat faces, mostly of metals, r²SCAN+rVV10's barriers have a median error of 26% against 87 measurements, which misses our mark of 20%.", "Against 26 measured adsorption energies of metal atoms, nearly all on metals, r²SCAN+rVV10's median error is 26% (0.53 eV; always guessing the measured median gives 15%), and it binds too strongly in 21. That misses our mark of 10%.", "A harder search from other starts, begun on another potential, was made for 7 random cases of this sort (1 slower one had not ended, and may do worse). It changed none of 27 barriers by over 0.03 eV, and 1 more had a value in only one of the searches. Rearranged structures are only met by chance, and it met one over 0.1 eV below the usual search's lowest in none of those cases.", "In 4 random cases at steps, one more layer with a finer k-mesh and more vacuum changed barriers by a mean of 0.02 eV (4% of their mean size) and at most 0.05 eV, and adsorption energies by a mean of 0.01 eV (1% or less of their mean size) and at most 0.01 eV. It changed one case's Ehrlich–Schwoebel barriers by more, from +0.09 to -0.06 eV by a hop, and from -0.07 to -0.16 by exchange. Wider terraces weren't tried. "], "meanings": "An adsorption energy is from the clean slab and the free atom, and is negative where the atom binds. The terrace's hop runs along the step, between the first and second rows behind the edge's own. A barrier for descending counts from the lowest site at the brink, or from the terrace's if the brink has none. An Ehrlich–Schwoebel barrier is the descent's saddle less that of the terrace's hop. In an exchange the adatom takes the place of an atom of the edge, and pushes it out to the step's foot. Exchange on the terrace and along the foot isn't covered, though on some (100) faces it is the terrace's easier move.", "energies_eV": {"barrier for hopping on the terrace": {"r²SCAN+rVV10": 0.093, "PBEsol": 0.097, "RPBE": 0.071}, "barrier for hopping along the step's foot": {"r²SCAN+rVV10": 0.389, "PBEsol": 0.44, "RPBE": 0.312}, "barrier for descending by a hop": {"r²SCAN+rVV10": 0.451, "PBEsol": 0.444, "RPBE": 0.349}, "Ehrlich–Schwoebel barrier, by a hop": {"r²SCAN+rVV10": 0.366, "PBEsol": 0.329, "RPBE": 0.253}, "energy at the step's foot, from the terrace": {"r²SCAN+rVV10": -0.401, "PBEsol": -0.445, "RPBE": -0.23}, "adsorption energy at the step's foot": {"r²SCAN+rVV10": -3.449, "PBEsol": -3.42, "RPBE": -2.397}}, "agreement_between_methods": ["The barrier for hopping along the step's foot spans 0.128 eV among these 3 methods, or 34% of their mean size.", "The adsorption energy at the step's foot spans 1.052 eV among these 3 methods, or 34% of their mean size.", "They agree on the sign of each energy that more than one of them gives."], "rates_per_second": {"about": "At 25, 100, 250 and 400 °C, for crossing one copy of that saddle from the site that its barrier counts from, by transition-state theory with no tunnelling or recrossing. Every method takes r²SCAN+rVV10's prefactors, which treat the adatom alone, on a held slab, as a quantum harmonic oscillator. The prefactors haven't been checked against measurements, and an error of 0.1 eV in a barrier changes a rate 49-fold at 25 °C and 5.6-fold at 400 °C.", "hopping on the terrace": {"prefactor": "1.2e12, 1.2e12, 1.2e12, 1.2e12 (from vibrations of 1.6, 1.6 and 4.3 THz at the site, and 2.1 and 4.3 THz across the saddle)", "note": "The barrier is under 3 kT from 25 °C in RPBE, and from 100 °C in r²SCAN+rVV10, and from 250 °C in PBEsol. The motion is then no longer by separate hops, and the rate is only a scale.", "r²SCAN+rVV10": "3.3e10, 6.7e10, 1.5e11, 2.4e11", "PBEsol": "2.8e10, 5.9e10, 1.4e11, 2.3e11", "RPBE": "7.7e10, 1.3e11, 2.5e11, 3.6e11", "fastest_over_slowest": "2.8, 2.2, 1.8, 1.6"}, "hopping along the step's foot": {"prefactor": "1.5e12, 1.5e12, 1.5e12, 1.5e12 (from vibrations of 1.6, 2.8 and 3.9 THz at the site, and 3.2 and 3.7 THz across the saddle)", "r²SCAN+rVV10": "3.9e5, 8.2e6, 2.6e8, 1.8e9", "PBEsol": "5.4e4, 1.7e6, 8.5e7, 7.5e8", "RPBE": "7.9e6, 9.0e7, 1.5e9, 6.8e9", "fastest_over_slowest": "1.5e2, 54, 17, 9.1"}, "descending by a hop": {"prefactor": "1.1e12, 1.1e12, 1.1e12, 1.1e12 (from vibrations of 1.5, 1.6 and 4.3 THz at the site, and 2.2 and 4.2 THz across the saddle)", "r²SCAN+rVV10": "2.7e4, 9.3e5, 5.2e7, 4.8e8", "PBEsol": "3.6e4, 1.2e6, 6.0e7, 5.4e8", "RPBE": "1.4e6, 2.2e7, 5.0e8, 2.8e9", "fastest_over_slowest": "53, 24, 9.6, 5.8"}}, "sites_and_saddles_in_r²SCAN+rVV10": {"terrace site": {"nearest_neighbours_A": "2 Os at 2.74, 1 Os at 2.76", "distance_beyond_the_edge's_row_A": -3.81, "height_over_the_edge's_row_A": 2.25, "most_displaced_atom_of_the_slab": "Os, by 0.02 Å", "adatom's_Bader_charge_e": 0.12, "adatom's_Hirshfeld_moment_muB": 0.0, "change_in_the_work_function_eV": -0.38, "atoms_around_the_adatom_A": "Ag 0.00 0.00 0.00; Os -1.38 -0.30 -2.35; Os 1.38 -0.30 -2.35; Os 0.00 2.06 -1.83; Os 0.00 -2.57 -2.87; Os -2.74 2.04 -1.83; Os 2.74 2.04 -1.83"}, "saddle on the terrace": {"energy_over_the_terrace_site_eV": 0.093, "nearest_neighbours_A": "2 Os at 2.68", "distance_beyond_the_edge's_row_A": -3.4, "height_over_the_edge's_row_A": 2.29, "most_displaced_atom_of_the_slab": "Os, by 0.03 Å", "adatom's_Bader_charge_e": 0.13, "adatom's_Hirshfeld_moment_muB": 0.0, "change_in_the_work_function_eV": -0.4, "adatom's_rough_share_of_the_motion_along_the_path": 0.99, "atoms_around_the_adatom_A": "Ag 0.00 0.00 0.00; Os -0.68 -0.70 -2.49; Os 0.72 1.67 -1.97; Os -2.02 1.64 -1.95; Os 2.06 -0.68 -2.47; Os -0.66 3.83 -1.48"}, "site at the brink": {"energy_over_the_terrace_site_eV": 0.008, "nearest_neighbours_A": "1 Os at 2.74, 2 Os at 2.75", "distance_beyond_the_edge's_row_A": -1.52, "height_over_the_edge's_row_A": 2.27, "most_displaced_atom_of_the_slab": "Os, by 0.02 Å", "adatom's_Bader_charge_e": 0.09, "adatom's_Hirshfeld_moment_muB": 0.0, "change_in_the_work_function_eV": -0.41, "atoms_around_the_adatom_A": "Ag 0.00 0.00 0.00; Os 1.38 -0.20 -2.37; Os -1.38 -0.20 -2.37; Os 0.00 2.01 -1.89; Os 0.00 -2.52 -2.88; Os 2.74 1.99 -1.87; Os -2.74 1.99 -1.87"}, "saddle of the descent by a hop": {"energy_over_the_terrace_site_eV": 0.459, "nearest_neighbours_A": "1 Os at 2.66, 1 Os at 2.67", "distance_beyond_the_edge's_row_A": 1.42, "height_over_the_edge's_row_A": 1.8, "most_displaced_atom_of_the_slab": "Os, by 0.05 Å", "adatom's_Bader_charge_e": 0.04, "adatom's_Hirshfeld_moment_muB": 0.0, "change_in_the_work_function_eV": -0.29, "adatom's_rough_share_of_the_motion_along_the_path": 1.0, "atoms_around_the_adatom_A": "Ag 0.00 0.00 0.00; Os -1.40 -0.97 -2.05; Os 1.40 -0.97 -2.05; Os 0.00 0.42 -3.81; Os 0.00 -3.15 -2.55; Os -1.36 2.69 -3.41; Os 1.37 2.69 -3.41"}, "site at the step's foot": {"energy_over_the_terrace_site_eV": -0.401, "nearest_neighbours_A": "1 Os at 2.75, 2 Os at 2.84, 2 Os at 2.88", "distance_beyond_the_edge's_row_A": 2.52, "height_over_the_edge's_row_A": 0.23, "most_displaced_atom_of_the_slab": "Os, by 0.05 Å", "adatom's_Bader_charge_e": 0.08, "adatom's_Hirshfeld_moment_muB": 0.0, "change_in_the_work_function_eV": -0.12, "atoms_around_the_adatom_A": "Ag 0.00 0.00 0.00; Os 0.00 -1.01 -2.56; Os 1.38 1.29 -2.12; Os -1.38 1.29 -2.12; Os 1.38 -2.41 -0.76; Os -1.38 -2.41 -0.76; Os 2.73 -1.00 -2.52; Os -2.73 -1.00 -2.52; Os 0.00 3.62 -1.61"}, "saddle along the step's foot": {"energy_over_the_terrace_site_eV": -0.011, "nearest_neighbours_A": "1 Os at 2.64, 1 Os at 2.68", "distance_beyond_the_edge's_row_A": 2.63, "height_over_the_edge's_row_A": 0.4, "most_displaced_atom_of_the_slab": "Os, by 0.03 Å", "adatom's_Bader_charge_e": 0.13, "adatom's_Hirshfeld_moment_muB": 0.0, "change_in_the_work_function_eV": -0.17, "adatom's_rough_share_of_the_motion_along_the_path": 0.99, "atoms_around_the_adatom_A": "Ag 0.00 0.00 0.00; Os 0.00 1.23 -2.34; Os 0.00 -2.50 -0.96; Os 1.37 -1.07 -2.72; Os -1.37 -1.07 -2.72; Os -2.73 1.20 -2.31; Os 2.73 1.20 -2.31; Os -2.73 -2.49 -0.96; Os 2.73 -2.49 -0.96"}}, "clean_surface": {"work_function_eV": {"r²SCAN+rVV10": 5.12, "PBEsol": 5.12, "RPBE": 4.86}}, "free_atom": {"moment_muB": {"r²SCAN+rVV10": 1.0, "PBEsol": 1.0, "RPBE": 1.0}}, "run_times": ["r²SCAN+rVV10 relaxation of a bulk metal in the DFT code (2 atoms): 18 s on 8 vCPUs (AMD EPYC).", "r²SCAN+rVV10 relaxation of a clean slab (108 atoms): 79 s on one H100.", "search for sites and paths on the learned potential PET-MAD-S v1.6.0 (109 atoms): 419 s on 8 vCPUs (AMD EPYC).", "r²SCAN+rVV10 single points that steer the search in the DFT code, 4 runs (109 atoms): 12 to 33 s each on one H100.", "search for sites and paths on the learned potential PET-MAD-S v1.6.0, corrected to the DFT points so far, 2 runs (109 atoms): 282 to 740 s each on 8 vCPUs (AMD EPYC, Intel Xeon).", "r²SCAN+rVV10 points that settle a minimum, and its search for lower states, in the DFT code, 3 runs (109 atoms): 88 to 94 s each on one H100.", "r²SCAN+rVV10 points that settle a saddle, and its search for lower states, in the DFT code, 3 runs (109 atoms): 94 to 130 s each on one H100.", "r²SCAN+rVV10 single point of a clean slab, with the search for lower states, in the DFT code (108 atoms): 69 s on one H100.", "r²SCAN+rVV10 states of a free atom in the DFT code (1 atoms): 38 s on 8 vCPUs (AMD EPYC).", "r²SCAN+rVV10 single points for the adatom's vibrations in the DFT code, 6 runs (109 atoms): 36 to 45 s each on one H100.", "PBEsol relaxation of a bulk metal in the DFT code (2 atoms): 9 s on 8 vCPUs (AMD EPYC).", "PBEsol relaxation of a clean slab, 2 runs (108 atoms): 11 to 28 s each on one H100.", "PBEsol single point of a clean slab, with the search for lower states, in the DFT code (108 atoms): 27 s on one H100.", "PBEsol states of a free atom in the DFT code (1 atoms): 9 s on 8 vCPUs (AMD EPYC).", "PBEsol points that settle a minimum, and its search for lower states, in the DFT code, 3 runs (109 atoms): 33 to 37 s each on one H100.", "PBEsol points that settle a saddle, and its search for lower states, in the DFT code, 3 runs (109 atoms): 46 to 53 s each on one H100.", "RPBE relaxation of a bulk metal in the DFT code (2 atoms): 9 s on 8 vCPUs (AMD EPYC).", "RPBE relaxation of a clean slab, 2 runs (108 atoms): 10 to 28 s each on one H100.", "RPBE single point of a clean slab, with the search for lower states, in the DFT code (108 atoms): 32 s on one H100.", "RPBE states of a free atom in the DFT code (1 atoms): 10 s on 8 vCPUs (AMD EPYC).", "RPBE points that settle a minimum, and its search for lower states, in the DFT code, 3 runs (109 atoms): 49 to 57 s each on one H100.", "RPBE points that settle a saddle, and its search for lower states, in the DFT code, 3 runs (109 atoms): 44 to 68 s each on one H100."]}